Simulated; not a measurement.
{"property": "hyperfine couplings of a paramagnetic defect, as ESR and ENDOR would see them", "host": "germanium", "formula": "Ge", "defect": "S on a site of Ge next to Si on a site of Ge", "symbol": "S_Ge–Si_Ge", "charge": 1, "spin_S": "1/2", "method": "Every coupling is calculated by DFT, and not measured, in the plane-wave PAW program VASP 6.6.1 (a patched build), with the tensors as in Szász, Hornos, Marsman and Gali (Phys. Rev. B 88, 075202). Each is under its method's name: the screened hybrid HSE06; DD-PBE0, an unscreened hybrid with a share of 1/ε∞ = 0.065 of exact exchange (with ε∞ from HSE06 in our DFT code); the meta-GGA r²SCAN; or the GGA PBEsol. With less exact exchange a trapped carrier tends to spread further. The cell has 216 sites, on the measured lattice (at 298 K, doi:10.1107/S0021889875010965), with one mean-value k-point, a cutoff of 280 eV and the PAW files Ge_GW, S_GW and Si_GW. The starting structure and the spin came from an earlier search over sites, shapes and spins, in r²SCAN and HSE06 in our DFT code. HSE06 relaxed it at that spin, aiming at forces under 0.05 eV/Å. Each method was then made self-consistent at that one structure and spin, from HSE06's orbitals. To show the one k-point's error, which is probably smaller in the hybrids, PBEsol was also run on a 2×2×2 Monkhorst–Pack mesh. It leaves out the frozen core's polarisation at Ge, S and Si. No quadrupole coupling is given for Ge, as the field gradient there depends too much on the PAW file or on spin–orbit coupling. The calculation is scalar-relativistic, with no spin–orbit coupling, and so has no g shift and no orbital term. It has no vibrations either. Nuclear spins, moments and abundances are from EasySpin's table, after Stone (IAEA INDC(NDS)-0658 and 0650).", "lab_check": "For nuclei other than transition-metal guests' own, the method passed its check against 73 measured couplings of 45 centres: HSE06's median error in a coupling's size was 7%, with 65 within 30%. DD-PBE0's was 7%, r²SCAN's 10% and PBEsol's 19%. HSE06's median error in 16 measured quadrupole couplings' sizes was 8%, and 58 of 71 centres had the point group of their source's model. Signs weren't checked, and many of the measured values were read from abstracts or from others' tables. Another 8 measured centres have no finished calculation.", "known_error": "In tests in HSE06 on a few centres, the largest coupling of the atom with the most spin changed by up to 7% in a cell twice as large (5 centres, in SiC, AlN, Si₃N₄ and HfO₂), by up to 3% with a higher cutoff and finer grids (9 centres), and by under 1% when relaxed further (10). In the first two of those tests, weaker couplings changed by up to 11% and 6%. All of those were at the Γ point. For five more centres in smaller cells of InGaZnO₄, In₂O₃ and ZnO, three of them at a mean-value point, the higher cutoff and finer grids changed none by over 4%. In narrower gaps the spin reaches further, and the errors are larger: for Se⁺ in Si, in PBEsol, 512 sites on a mesh changed the nearest Si's coupling by about 20%, and a weaker one by over a factor of two. Each PAW file was tested on a few small radicals or free ions, against all-electron X2C in PySCF in the same functional, with the coupling's operator by our own code. Each isotope below has VASP's error in a for the worst test with s-like spin, and for the worst with pure p or d spin, whose a comes from polarisation alone, where there was such a test. Those errors are percentages of the all-electron HSE06 value, and a positive one lies on the side away from zero. With p or d spin, much of r²SCAN's and PBEsol's difference from HSE06 in a is this error in the core's treatment, so b and the atoms' spins compare the functionals more fairly. The field gradients weren't tested in that way. Quadrupole couplings of B, Zn, Ga, Ge and In may be somewhat off. Searching 61 defects again, with three times the random moves, found a lower state at 7 of their 183 stable charges (4%).", "definitions": "Couplings are for H = S·A·I, with the state's whole spin S, and include the sign of the isotope's magnetic moment. The isotropic part a is the contact term. The axial part b is half of the dipolar principal value of largest size, so an axial tensor has a + 2b along its axis and a − b across it. At g = 2, 28.0 MHz splits a line by 1 mT. Vzz is the electric field gradient's principal value of largest size, and η is |Vxx − Vyy|/|Vzz|. In the methods other than HSE06, b and Vzz are from the principal values whose axes lie nearest to HSE06's. An atom's spin is the net spin, in electrons, of all the space that is nearer to it than to any other atom, so a vacancy's is shared among its neighbours. The parts by angular momentum are those within its PAW sphere, which misses much of a diffuse orbital and can take in some of a neighbour's. Places are in Å from the defect's middle. They and the axes are in the Cartesian frame of the primitive cell below. A small v is a vacancy.", "structure_in_HSE06": {"in_words": "One S lies 0.37 Å from a 4-fold site of Ge, with 1 Si at 2.26 Å and 3 Ge at 2.45 to 2.97 Å. One Si lies on a 4-fold site of Ge, with 1 S at 2.26 Å and 3 Ge at 2.39 to 2.43 Å. Those two atoms are 2.26 Å apart.", "atoms_as_element_x_y_z_spin": ["S 0.74 -0.61 0.61 0.11", "Si -0.74 0.61 -0.61 0.01", "Ge 0.61 2.01 -2.00 0.00", "Ge -2.17 -0.85 -1.92 0.00", "Ge -2.17 1.92 0.85 0.00", "Ge 2.06 0.66 2.23 0.01", "Ge 2.07 -2.23 -0.66 0.01", "Ge -0.90 -2.36 2.36 0.48"]}, "spin_on_all_atoms_by_element": {"HSE06": {"Ge": 0.88, "S": 0.11, "Si": 0.01}, "DD-PBE0": {"Ge": 0.88, "S": 0.1, "Si": 0.02}, "r²SCAN": {"Ge": 0.88, "S": 0.11, "Si": 0.01}, "PBEsol": {"Ge": 0.89, "S": 0.08, "Si": 0.04}, "PBEsol on the mesh": {"Ge": 0.9, "S": 0.07, "Si": 0.03}}, "isotopes": {"³³S": {"I": "3/2", "γ/2π_MHz/T": 3.272, "Q_barn": -0.0678, "natural_abundance_percent": 0.76, "tests_on_radicals": {"with s-like spin": {"all_electron_a_in_HSE06_MHz": 230, "VASP's_error_percent": {"HSE06": 1, "r²SCAN": -3, "PBEsol": 3}}, "with pure p spin": {"all_electron_a_in_HSE06_MHz": 34.3, "VASP's_error_percent": {"HSE06": -1, "r²SCAN": -18, "PBEsol": 18}}, "VASP's_error_in_b_in_HSE06_percent": 0}}, "²⁹Si": {"I": "1/2", "γ/2π_MHz/T": -8.465, "natural_abundance_percent": 4.6832, "tests_on_radicals": {"with s-like spin": {"all_electron_a_in_HSE06_MHz": -416, "VASP's_error_percent": {"HSE06": 1, "r²SCAN": -5, "PBEsol": 2}}, "with pure p spin": {"all_electron_a_in_HSE06_MHz": -145, "VASP's_error_percent": {"HSE06": 3, "r²SCAN": -15, "PBEsol": 8}}, "VASP's_error_in_b_in_HSE06_percent": -1}}, "⁷³Ge": {"I": "9/2", "γ/2π_MHz/T": -1.49, "Q_barn": -0.19, "natural_abundance_percent": 7.73, "tests_on_radicals": {"with s-like spin": {"all_electron_a_in_HSE06_MHz": -209, "VASP's_error_percent": {"HSE06": 1, "r²SCAN": -2, "PBEsol": 1}}, "with pure p spin": {"all_electron_a_in_HSE06_MHz": -60.2, "VASP's_error_percent": {"HSE06": -3, "r²SCAN": -14, "PBEsol": 0}}, "VASP's_error_in_b_in_HSE06_percent": 1}}}, "about_the_shells": "No symmetry was imposed on the runs. The approximate point group has those of the crystal's operations that keep the nearby atoms within 0.07 Å (0.2 Å in a flexible network, if its bonds match), and the main spins and their couplings within 15%, in HSE06 or on a mesh if one was run. Spins and tensors are averaged over it, since the supercell and its k-point often have less symmetry than the defect. Where they split like nuclei by more than that, the group found is too low. A shell is the nuclei of one element that lie about as far from the defect's middle and whose principal values match within about 5% of the largest, by symmetry or by chance. Its values are their mean, and its place, neighbours and axis are those of one of them. Only the defect's own atoms, those with the most spin and the most strongly coupled are given, and none that lies nearly as close to the defect's image in the next cell. The values are for one frozen structure, whose spin can be gathered on fewer atoms than ESR finds. A real centre that hops or tunnels between like distortions shows their average, and one on another of the host's sites may differ.", "approximate_point_group": "Cs", "shells": [{"nucleus": "³³S", "count": 1, "role": "the defect's own", "place_Å": "0.74 -0.61 0.61", "from_the_nearest_atom_with_the_most_spin_Å": 2.97, "neighbours": "1 Si at 2.26 Å and 2 Ge at 2.45 Å", "spin_on_each_atom": {"HSE06": 0.107, "DD-PBE0": 0.098, "r²SCAN": 0.11, "PBEsol": 0.079, "PBEsol on the mesh": 0.071}, "spin_in_its_sphere_in_HSE06": {"s": 0.02, "p": 0.049, "d": 0.003}, "isotropic_a_MHz": {"HSE06": 106, "DD-PBE0": 125, "r²SCAN": 115, "PBEsol": 172, "PBEsol on the mesh": 148}, "axial_b_MHz": {"HSE06": 7.61, "DD-PBE0": 6.68, "r²SCAN": 7.78, "PBEsol": 4.34, "PBEsol on the mesh": 3.0}, "principal_values_in_HSE06_MHz": [121, 98.5, 98.2], "axis_of_b_in_HSE06": "0.57 0.58 -0.58", "quadrupole_coupling_eQVzz/h_MHz": {"HSE06": 20.9, "DD-PBE0": 18.7, "r²SCAN": 20.1, "PBEsol": 14.9, "PBEsol on the mesh": 16.6}, "η_in_HSE06": 0.14}, {"nucleus": "²⁹Si", "count": 1, "role": "the defect's own", "place_Å": "-0.74 0.61 -0.61", "from_the_nearest_atom_with_the_most_spin_Å": 4.2, "neighbours": "1 S at 2.26 Å and 3 Ge at 2.39 to 2.43 Å", "spin_on_each_atom": {"HSE06": 0.013, "DD-PBE0": 0.021, "r²SCAN": 0.015, "PBEsol": 0.035, "PBEsol on the mesh": 0.031}, "spin_in_its_sphere_in_HSE06": {"p": 0.003, "d": 0.001}, "isotropic_a_MHz": {"PBEsol": -6.54, "PBEsol on the mesh": -10.5}, "axial_b_MHz": {"HSE06": -1.08, "DD-PBE0": -1.98, "r²SCAN": -1.26, "PBEsol": -3.55, "PBEsol on the mesh": -2.67}, "principal_values_in_HSE06_MHz": [-2.21, 1.13, 0.94], "axis_of_b_in_HSE06": "-0.53 0.60 -0.60"}, {"nucleus": "⁷³Ge", "count": 1, "role": "the one with the most spin in HSE06", "place_Å": "-0.90 -2.36 2.36", "neighbours": "3 Ge at 2.42 Å", "spin_on_each_atom": {"HSE06": 0.483, "DD-PBE0": 0.416, "r²SCAN": 0.472, "PBEsol": 0.298, "PBEsol on the mesh": 0.283}, "spin_in_its_sphere_in_HSE06": {"s": 0.05, "p": 0.227, "d": -0.001}, "isotropic_a_MHz": {"HSE06": -168, "DD-PBE0": -124, "r²SCAN": -158, "PBEsol": -65.7, "PBEsol on the mesh": -81.6}, "axial_b_MHz": {"HSE06": -23.3, "DD-PBE0": -20.3, "r²SCAN": -23.3, "PBEsol": -14.8, "PBEsol on the mesh": -13.9}, "principal_values_in_HSE06_MHz": [-214, -144, -144], "axis_of_b_in_HSE06": "0.58 0.58 -0.58"}, {"nucleus": "⁷³Ge", "count": 1, "place_Å": "-0.84 -5.13 5.13", "from_the_nearest_atom_with_the_most_spin_Å": 3.92, "neighbours": "4 Ge at 2.44 to 2.45 Å", "spin_on_each_atom": {"HSE06": 0.034, "DD-PBE0": 0.032, "r²SCAN": 0.033, "PBEsol": 0.024, "PBEsol on the mesh": 0.026}, "spin_in_its_sphere_in_HSE06": {"s": 0.005, "p": 0.013, "d": 0.002}, "isotropic_a_MHz": {"HSE06": -18.6, "DD-PBE0": -17.6, "r²SCAN": -19.1, "PBEsol": -13.3, "PBEsol on the mesh": -13.7}, "axial_b_MHz": {"HSE06": -1.62, "DD-PBE0": -1.42, "r²SCAN": -1.65, "PBEsol": -1.0, "PBEsol on the mesh": -1.09}, "principal_values_in_HSE06_MHz": [-21.8, -17.3, -16.6], "axis_of_b_in_HSE06": "0.65 0.54 -0.54"}, {"nucleus": "⁷³Ge", "count": 2, "place_Å": "-3.68 -2.28 5.12", "from_the_nearest_atom_with_the_most_spin_Å": 3.92, "neighbours": "4 Ge at 2.44 to 2.45 Å", "spin_on_each_atom": {"HSE06": 0.031, "DD-PBE0": 0.029, "r²SCAN": 0.029, "PBEsol": 0.022, "PBEsol on the mesh": 0.024}, "spin_in_its_sphere_in_HSE06": {"s": 0.005, "p": 0.011, "d": 0.002}, "isotropic_a_MHz": {"HSE06": -17.5, "DD-PBE0": -16.7, "r²SCAN": -18.0, "PBEsol": -12.7, "PBEsol on the mesh": -13.1}, "axial_b_MHz": {"HSE06": -1.45, "DD-PBE0": -1.26, "r²SCAN": -1.47, "PBEsol": -0.9, "PBEsol on the mesh": -1.01}, "principal_values_in_HSE06_MHz": [-20.4, -16.4, -15.8], "axis_of_b_in_HSE06": "0.53 0.66 -0.54"}, {"nucleus": "⁷³Ge", "count": 1, "place_Å": "0.59 -6.53 6.53", "from_the_nearest_atom_with_the_most_spin_Å": 6.09, "neighbours": "4 Ge at 2.44 to 2.45 Å", "spin_on_each_atom": {"HSE06": 0.024, "DD-PBE0": 0.024, "r²SCAN": 0.025, "PBEsol": 0.019, "PBEsol on the mesh": 0.019}, "spin_in_its_sphere_in_HSE06": {"s": 0.003, "p": 0.011}, "isotropic_a_MHz": {"PBEsol": -10.0, "PBEsol on the mesh": -13.5}, "axial_b_MHz": {"HSE06": -1.22, "DD-PBE0": -1.2, "r²SCAN": -1.28, "PBEsol": -0.94, "PBEsol on the mesh": -0.79}, "principal_values_in_HSE06_MHz": [-14.1, -10.5, -10.4], "axis_of_b_in_HSE06": "-0.54 0.60 -0.60"}, {"nucleus": "⁷³Ge", "count": 2, "place_Å": "-5.09 -6.53 0.85", "from_the_nearest_atom_with_the_most_spin_Å": 6.09, "neighbours": "4 Ge at 2.44 to 2.45 Å", "spin_on_each_atom": {"HSE06": 0.022, "DD-PBE0": 0.022, "r²SCAN": 0.023, "PBEsol": 0.018, "PBEsol on the mesh": 0.018}, "spin_in_its_sphere_in_HSE06": {"s": 0.003, "p": 0.01}, "isotropic_a_MHz": {"PBEsol": -9.94, "PBEsol on the mesh": -13.3}, "axial_b_MHz": {"HSE06": -1.13, "DD-PBE0": -1.11, "r²SCAN": -1.19, "PBEsol": -0.88, "PBEsol on the mesh": -0.74}, "principal_values_in_HSE06_MHz": [-13.9, -10.6, -10.4], "axis_of_b_in_HSE06": "0.59 0.59 0.55"}, {"nucleus": "⁷³Ge", "count": 1, "place_Å": "0.56 -3.72 3.72", "from_the_nearest_atom_with_the_most_spin_Å": 2.42, "neighbours": "4 Ge at 2.42 to 2.44 Å", "spin_on_each_atom": {"HSE06": 0.04, "DD-PBE0": 0.038, "r²SCAN": 0.035, "PBEsol": 0.028, "PBEsol on the mesh": 0.029}, "spin_in_its_sphere_in_HSE06": {"p": 0.008, "d": 0.005}, "isotropic_a_MHz": {"PBEsol": 2.36, "PBEsol on the mesh": -1.26}, "axial_b_MHz": {"HSE06": -1.43, "DD-PBE0": -1.3, "r²SCAN": -1.34, "PBEsol": -0.87, "PBEsol on the mesh": -0.94}, "principal_values_in_HSE06_MHz": [-2.87, 1.79, 1.04], "axis_of_b_in_HSE06": "0.60 -0.56 0.56"}], "agreement_between_methods": {"about": "Each is against HSE06. The overlap is 1 − Σ|s − s′|/Σ(|s| + |s′|) over all atoms, and is 1 where their spins are the same. The counts and the mean are over the shells above that have a principal value of 5 MHz or more in HSE06, and the mean is of the changes' sizes, in the principal value whose axis lies nearest to that of HSE06's largest.", "DD-PBE0": {"overlap_of_the_atoms'_spins": 0.91, "shells_with_the_same_sign_of_a": "6 of 6", "same_strongest_shell": true, "mean_change_in_the_largest_principal_value_percent": 9}, "r²SCAN": {"overlap_of_the_atoms'_spins": 0.97, "shells_with_the_same_sign_of_a": "6 of 6", "same_strongest_shell": true, "mean_change_in_the_largest_principal_value_percent": 5}, "PBEsol": {"overlap_of_the_atoms'_spins": 0.71, "shells_with_the_same_sign_of_a": "6 of 6", "same_strongest_shell": false, "mean_change_in_the_largest_principal_value_percent": 32}}, "host_crystal": {"space_group": "Fd-3m", "primitive_cell_Å": ["0.0000 2.8289 -2.8289", "-2.8285 -2.8288 0.0000", "0.0000 2.8289 2.8289"], "supercell_matrix": [[3, 6, 3], [3, 0, 3], [3, 0, -3]], "nearest_image_Å": 17}, "run_times": ["a rough start in PBEsol or PBEsol+U, an HSE06 relaxation, and the couplings in HSE06 and then in the three other methods, and in PBEsol on a mesh, in VASP (216 atoms): 4,658 s on 32 vCPUs (Intel Xeon)."]}